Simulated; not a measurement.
{"property": "adsorption energy", "adsorbate": "Et2O", "adsorbate_name": "diethyl ether", "adsorbate_formula": "C4H10O", "surface": "α-cristobalite SiO₂(101) with 4.9 single silanols per nm²", "series": ["Adsorption of Et2O on the metals, nitrides and oxides that meet in selective deposition, changing the surface"], "definition": "The energy of the slab with one adsorbate, less those of the relaxed clean slab and the free adsorbate, so that a negative one means binding. It has no zero-point, thermal or spin–orbit term.", "method": "Plane-wave PAW DFT, with a dipole correction and Gaussian smearing of 0.01 eV, extrapolated to none. r²SCAN+rVV10 relaxed the slabs at a cutoff of 570 eV with the Γ point. rev-vdW-DF2, RPBE-D3, HSE06-D3 and ωB97M-V are self-consistent single points on those structures, at 510 eV (570 for ωB97M-V). D3 is the dftd3 library's, with zero damping for RPBE and Becke–Johnson damping for HSE06. The free adsorbate is in a box, at Γ, relaxed from a conformer that the learned potential OrbMol chose. The DFT code's cutoffs are the middle of a smooth edge, and its single points have its search for lower electronic states. The slab's runs have no spin, and that with the adsorbate was tested for a magnetic state.", "slab": "The slab was cut from the bulk crystal, with two sheets of tetrahedra. Its lowest layers are held at the bulk's places, and their cut bonds are capped with H. Its top was annealed with the learned potential PET-MAD-S 1.6, and r²SCAN+rVV10 then chose among several forms. Its cell has 64 O, 32 Si and 16 H, and one adsorbate on one side, which is 0.61 per nm².", "search": "The learned potential PET-MAD with D3 and another learned potential proposed poses from 240 starts and 48 further moves. DFT took a few steps in 10 trials, and went on to relax 4. The search was for the whole molecule, and didn't look for its reactions, whose products may lie much lower. Starts were put in contact, so a barrier may lie between the gas and a structure here.", "known_errors": "Against 14 measured energies of small molecules on hydroxylated silica, r²SCAN+rVV10 failed our check. It missed them by 0.51 eV on average (95% of their mean), mostly binding too strongly, and changes between like cases by 0.30 eV (326%). The other methods' errors in the energies were 83% in rev-vdW-DF2, 78% in RPBE-D3, 101% in HSE06-D3 and 93% in ωB97M-V. All but one of those cases set a powder against the best site of a small patch of glass, which has deep hollows and strained Si. They leave out additions across a Si–O bond, by a rule made after the first results. On quartz, the one crystal, r²SCAN+rVV10's error was 5%. In 76 adsorptions of molecules on silicon and, less often, its oxide and nitride, mostly weak ones, the mean differences from our values corrected to CCSD(T) were 8% (0.05 eV) for r²SCAN+rVV10, 10% for rev-vdW-DF2, 12% for ωB97M-V, 15% for RPBE-D3 and 17% for HSE06-D3. In 70 random cases, two searches that were at least as thorough as this one differed by over 0.05 eV in five (by up to 1.2 eV, or about 50%), and in a sixth only one of them found a minimum with the molecule whole. So a lower structure is missed in a few per cent or more. In 25 cases, 1.3 to 2 times the area moved the energy by 0.02 eV on average (1%), and 0.19 at most. In 27 cases on nine crystalline faces, a slab half as thick again moved it by 0.01 eV on average (1%) and 0.08 at most, but on rutile TiO₂(110) the thickness moved it by up to 0.3 eV (12%).", "adsorption_energy_eV": {"r²SCAN+rVV10": -0.79, "rev-vdW-DF2": -0.73, "RPBE-D3": -0.72, "HSE06-D3": -0.81, "ωB97M-V": -0.79}, "agreement": "The 5 functionals agree on the sign. They span 0.09 eV, or 11% of r²SCAN+rVV10's value.", "log10_of_the_desorption_rate_per_s": {"about": "Only an estimate, which takes the binding energy for the barrier. Its prefactor of 1e16 per second is assumed, and could be off by two or three powers of ten. Each 0.1 eV of error in the energy is about another, and r²SCAN+rVV10 mostly binds too strongly, so the true rate is probably higher, and may lie outside the range. A reaction may come first.", "150 °C": {"r²SCAN+rVV10": 7, "range_over_the_functionals": [6, 7]}, "300 °C": {"r²SCAN+rVV10": 9, "range_over_the_functionals": [9, 10]}}, "in_r²SCAN+rVV10": {"geometry": {"about": "A bond here is a distance within 0.4 Å of the sum of two covalent radii, or 0.3 Å with H.", "binding": "No atom of it is within bonding distance of the surface. It accepts 1 hydrogen bond.", "hydrogen_bonds_ang": [{"surface O–H···O": 1.67}], "height_of_its_lowest_C_over_the_outermost_O_ang": 1.51, "its_most_changed_bonds_free_and_adsorbed_ang": {"C–O": [[1.415, 1.433], [1.415, 1.432]]}, "largest_move_in_the_slab_but_for_H_ang": {"O": 0.32}, "shortest_distance_to_its_periodic_images_ang": 7.8}, "parts_of_the_energy_eV": {"straining_the_slab": 0.13, "straining_the_adsorbate": 0.02, "joining_the_two_in_those_shapes": -0.94}, "rVV10's_term_within_the_whole_eV": -0.28, "bader_charges_e": {"net_on_the_adsorbate's_atoms": 0.05, "at_its_closest_bonds_before_and_after": {"surface H (which had bonds to 1 O)": [0.62, 0.65], "adsorbate O (which had bonds to 2 C)": [-1.12, -1.13]}}, "dipole_of_the_free_adsorbate_debye": 1.02, "shift_of_the_vacuum_level_on_adsorption_eV": -0.28, "other_relaxed_structures": [{"binding": "No atom of it is within bonding distance of the surface. It accepts 1 hydrogen bond.", "energy_from_the_same_zero_eV": -0.72}, {"binding": "No atom of it is within bonding distance of the surface, and it has no ordinary hydrogen bond.", "energy_from_the_same_zero_eV": -0.39}], "structure": {"about": "In Å, from the slab's nearest atom, with z along the outward normal.", "cell_ang": [[12.857, 0.0, 0.0], [-2.052, 12.692, 0.0], [0.0, 0.0, 29.0]], "adsorbate": ["C -2.59 0.55 1.10", "C -2.14 -0.88 1.21", "O -0.70 -0.92 1.21", "C -0.20 -2.25 1.37", "C 1.31 -2.22 1.27", "H -2.21 1.01 0.18", "H -3.68 0.59 1.07", "H -2.24 1.14 1.95", "H -2.49 -1.34 2.14", "H -2.52 -1.49 0.37", "H -0.52 -2.62 2.35", "H -0.63 -2.89 0.60", "H 1.71 -3.22 1.41", "H 1.74 -1.56 2.02", "H 1.63 -1.88 0.28"], "nearest_atoms_of_the_slab": ["H 0.00 0.00 0.00", "O -0.16 -3.94 -1.77", "O -3.87 -0.74 -1.78", "O -2.69 1.58 -2.36", "O 0.38 0.50 -0.78", "O 1.00 -1.59 -2.32", "H -2.34 3.63 -0.46", "H 3.04 0.40 -0.14", "O 4.01 -2.77 -0.72", "O -3.25 3.65 -0.78", "O -5.39 -2.49 -0.43", "Si -2.83 0.02 -2.75", "O -1.77 -5.65 -0.44", "O -1.36 -0.62 -2.54", "H 0.33 3.00 -0.29", "Si -1.43 -4.94 -1.87", "Si 0.89 -3.15 -2.73", "Si 0.17 -0.20 -2.22", "H 4.87 -2.49 -0.41", "Si -3.50 2.97 -2.24", "H -5.23 -3.44 -0.38", "O 2.35 -3.78 -2.51", "Si -5.14 -1.76 -1.86", "O 3.88 0.83 -0.34", "O -0.08 3.86 -0.45", "O -2.75 -4.07 -2.22", "Si 3.89 -3.37 -2.22", "H -1.41 -6.53 -0.29"]}}, "orbital_levels_from_the_vacuum_eV": {"about": "A thin slab's edges differ from a thick crystal's, and may be those of either face. An empty level within 1.2 eV of the vacuum is left out.", "r²SCAN+rVV10": {"clean_slab_over_the_whole_zone": {"highest_filled": -8.31, "lowest_empty": -1.59}, "free_adsorbate": {"highest_filled": -6.05}, "with_the_adsorbate_on_the_mesh": {"highest_filled": -6.78, "lowest_empty": -1.29, "shares_of_those_on_the_adsorbate": [0.94, 0.07]}}, "HSE06": {"clean_slab_over_the_whole_zone": {"highest_filled": -9.17, "lowest_empty": -1.4}, "free_adsorbate": {"highest_filled": -6.94}, "with_the_adsorbate_on_the_mesh": {"highest_filled": -7.63, "shares_of_those_on_the_adsorbate": [0.94]}}}, "runs_below": "They are those on the slab with its adsorbate, and any that ran out of memory. The references' had like inputs, and are left out with their warnings. The first steps were stopped after six on purpose, which the DFT code can call a failure.", "run_times": ["relaxations with a learned potential, and not DFT (127 atoms): 31 s on one shared H100.", "search for poses with the learned potential PET-MAD-S 1.6.0 and D3 (127 atoms): 1,719 s on 16 vCPUs (AMD EPYC).", "r²SCAN+rVV10 first steps from several poses in the DFT code, 3 runs (127 atoms): 234 to 419 s each on 8 vCPUs (AMD EPYC).", "r²SCAN+rVV10 relaxation, 4 runs (127 atoms): 49 to 344 s each on 8 vCPUs (AMD EPYC).", "r²SCAN+rVV10 single point, 3 runs (127 atoms): 122 to 188 s each on 8 vCPUs (AMD EPYC).", "rev-vdW-DF2 and RPBE single points (127 atoms): 51 s on 8 vCPUs (AMD EPYC).", "HSE06 single point (127 atoms): 11 s on one H200.", "ωB97M-V single point (127 atoms): 19 s on one H200."]}